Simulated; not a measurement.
{"formula": "Bi2Te3", "space_group": "Pnma", "property": "Bader charges", "method": {"name": "r²SCAN+rVV10, with Bader's analysis of the density", "program": "our DFT code", "known_error": "In our tests on over 100 crystals, our DFT code's and VASP's mean charges of an element differed by 0.01 e in the median, and by about 0.3 e at most, in perchlorates, where our DFT code's match a calculation with all the electrons."}, "notes": ["Sites are numbered by element in the order of the structure's list, and are given only where an element's atoms differ by 0.05 e or more.", "A Bader charge is not an oxidation state: in a salt it's usually smaller, and in an alloy it also counts how the atoms share the space.", "Our own script averages the atoms' charges, and gives any maximum of the density on a bond between two like atoms of a non-metal or metalloid to those atoms.", "The values leave out spin–orbit coupling.", "The remaining notes are on the crystal's structure and ground state.", "The ground state's band edges weren't searched for again with spin–orbit coupling, so its gap with that may be too wide. The ground state's two gaps alone don't show whether spin–orbit coupling has inverted the bands.", "Without spin–orbit coupling, the gap in r²SCAN+rVV10 of a compound of Pb, Bi or Po can be far wider than the real one, as it is in PbTe and Bi₂Te₃.", "With spin–orbit coupling a gap in r²SCAN+rVV10 is usually too narrow, unless the bands are inverted, so it needn't be nearer the real one than the gap without."], "values": {"mean_charges_e": {"Bi": 0.77, "Te": -0.51}, "charges_of_unlike_sites_e": {"Te1": -0.55, "Te2": -0.46, "Te3": -0.53}, "mean_basin_volumes_Å3": {"Bi": 28.4, "Te": 39.6}}, "structure": {"cell": {"a": 13.095, "b": 4.35, "c": 12.324}, "sites": [["Bi", "4c", 0.0192, 0.25, 0.1681], ["Bi", "4c", 0.3538, 0.25, 0.9572], ["Te", "4c", 0.0574, 0.25, 0.6391], ["Te", "4c", 0.2156, 0.25, 0.3006], ["Te", "4c", 0.3706, 0.25, 0.5469]], "relaxed_in": "r²SCAN+rVV10", "starting_structure": "a guess, made by putting other elements into another crystal's structure, and relaxing or resizing it with learned potentials"}, "ground_state": {"method": "r²SCAN+rVV10", "program": "our DFT code", "energy_above_hull_meV_per_atom": 48, "magnetic_order": "none"}, "notes_on_the_results": {"notes": ["The remaining notes are on the crystal's structure and ground state.", "The crystal lies 48 meV per atom above another structure of this formula, a measured one (COD 9012064) in space group R-3m."]}, "run_times": {"this_property": ["Our DFT code, r²SCAN+rVV10 single point with Bader charges (20 atoms, 81 k-points): 13 s on 16 vCPUs (AMD EPYC)."]}}